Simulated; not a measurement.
{"material": "amorphous Sb₃₇Ge₃₁Te₂₇Se₅", "nominal_atomic_percent": {"Ge": 31.0, "Sb": 37.0, "Se": 5.0, "Te": 27.0}, "how_its_cells_were_made": "A learned potential (a NEP) cooled 6 melts of about 100 atoms (starting temperature 1200 K) at 0.7 K/ps, under 0.3 GPa, and another, PET-MAD, annealed them. VASP, in r²SCAN+rVV10 without spin, then relaxed each glass's atoms and volume at 0 K. The melts were cooled under a load, which was chosen to bring six trial glasses near their measured densities. So fast a quench leaves more disorder than a real glass has, and the composition may really crystallise or unmix.", "cell": "Number 5 of 6. One cell's values scatter about the glass's.", "atoms_in_the_cell": {"Ge": 30, "Sb": 36, "Se": 5, "Te": 26}, "structure": {"method": "A learned potential's quench, last relaxed in r²SCAN+rVV10 by our DFT code.", "cubic_cell_side_angstrom": 14.355, "positions_angstrom": {"Ge": [[9.89, 5.67, 1.83], [8.31, 3.99, 10.64], [12.99, 12.5, 7.56], [2.7, 4.13, 4.63], [13.14, 7.37, 12.52], [14.09, 2.96, 2.48], [5.62, 12.52, 2.74], [11.83, 5.93, 3.3], [10.77, 6.79, 12.24], [3.98, 2.59, 10.66], [9.12, 8.55, 4.51], [7.52, 10.25, 7.88], [12.28, 2.35, 4.03], [8.61, 8.22, 6.92], [1.01, 14.21, 3.86], [7.96, 12.35, 11.58], [10.56, 13.29, 8.28], [3.2, 0.66, 7.61], [6.58, 11.07, 5.74], [4.93, 12.87, 6.67], [14.04, 5.4, 2.23], [3.36, 8.06, 12.37], [1.88, 2.15, 3.39], [1.04, 11.3, 12.44], [13.26, 9.86, 12.82], [1.13, 3.76, 13.08], [8.45, 12.18, 9.1], [5.04, 14.28, 13.94], [2.19, 4.15, 7.1], [3.63, 9.52, 7.31]], "Sb": [[9.36, 3.0, 8.39], [5.1, 8.92, 5.14], [3.98, 5.71, 11.21], [13.35, 5.15, 14.05], [7.45, 1.59, 6.7], [9.48, 8.08, 10.34], [9.79, 3.29, 0.66], [1.02, 1.09, 13.34], [1.77, 6.45, 3.57], [13.03, 1.41, 0.56], [10.71, 4.14, 11.98], [11.48, 11.16, 11.2], [14.09, 13.26, 1.65], [6.91, 3.63, 14.27], [5.25, 9.38, 1.63], [7.16, 6.4, 10.45], [10.05, 1.31, 2.92], [12.67, 8.81, 8.36], [2.58, 12.07, 4.52], [3.89, 6.66, 1.52], [2.78, 10.57, 0.68], [9.08, 0.23, 12.58], [10.59, 6.75, 8.05], [7.02, 6.5, 13.38], [10.23, 11.74, 0.82], [5.72, 9.25, 13.13], [9.55, 7.6, 0.09], [11.29, 4.41, 5.4], [14.06, 6.67, 10.16], [11.66, 13.24, 13.15], [13.97, 12.29, 10.23], [0.07, 0.8, 10.59], [0.16, 7.99, 6.24], [5.83, 2.51, 2.68], [13.2, 0.21, 5.4], [6.63, 2.15, 11.75]], "Se": [[3.49, 13.07, 1.35], [1.98, 7.59, 14.31], [5.05, 4.46, 4.24], [3.41, 2.08, 1.51], [11.51, 10.63, 6.87]], "Te": [[7.82, 6.65, 3.2], [1.5, 4.43, 10.52], [1.88, 9.44, 10.71], [7.32, 13.93, 1.03], [5.34, 12.21, 12.15], [11.72, 8.38, 4.23], [4.66, 3.03, 8.06], [13.91, 5.19, 6.44], [8.5, 11.0, 3.91], [12.05, 12.63, 3.45], [1.5, 11.29, 7.04], [1.13, 10.2, 2.96], [8.46, 3.23, 4.31], [2.84, 0.03, 10.3], [5.12, 0.24, 4.61], [12.38, 4.38, 9.61], [6.45, 13.93, 8.71], [0.75, 1.82, 7.27], [10.52, 1.0, 10.07], [9.59, 14.2, 5.99], [2.52, 7.14, 7.7], [8.85, 10.35, 13.03], [3.67, 4.25, 13.69], [12.23, 9.7, 0.87], [5.36, 9.8, 9.31], [6.37, 6.88, 6.71]]}}, "density": {"method": "The volume that VASP's r²SCAN+rVV10 gave after the learned potential's quench.", "known_error": "It was about 4% under the measured density in 32 chalcogenide glasses and films.", "g_per_cm3": 5.77}, "thermal_conductivity": {"method": "Calculated by the harmonic theory of Allen and Feldman, in r²SCAN+rVV10 without spin, by our plane-wave PAW DFT code. That relaxed the cell's atoms again at its volume, to 0.003 eV/Å, and found its force constants by perturbation theory, at 300 eV and Γ. They were interpolated to 4×4×4 wavevectors. The long-ranged forces of the Born charges are left out in this cell, where the filled and empty levels at that k-point, which may be a defect's, lie within 0.5 eV, and the levels there are smeared by 0.05 eV. A mode's diffusivity sums its couplings to the others by the heat flux, and we gave that sum's delta function a Gaussian's standard deviation of 0.35 meV, which is four spacings of the lower half of the modes. The modes have Bose–Einstein statistics, and the structure is frozen at every temperature. Anharmonicity, the long free paths of sound waves, any electrons' heat and a film's interfaces are left out.", "known_error": "It usually reads low, and it failed its check on changes. For about 35 chalcogenide glasses and films at room temperature, it gave a median of about 0.75 of the measured value, and 0.6 to 1.15 for eight in ten. Most bulk selenides read about 0.7, as did Ge₂Sb₂Te₅, the best-measured film, while one laboratory's films and two Te-rich glasses mostly read high. It followed the changes among bulk Ge–Ga–Se glasses, but among like tellurides it did worse than assuming none. Other temperatures are unchecked, and many such glasses soften or crystallise below 600 K.", "at_300_k_w_per_m_k": 0.166, "along_x_y_and_z_at_300_k_w_per_m_k": [0.172, 0.163, 0.163], "by_temperature_w_per_m_k": {"100 K": 0.155, "150 K": 0.162, "200 K": 0.164, "250 K": 0.165, "300 K": 0.166, "400 K": 0.167, "500 K": 0.167, "600 K": 0.167}}, "run_times": ["r²SCAN+rVV10 relaxation, perturbation theory and Allen–Feldman sums in our DFT code (97 atoms): 1,059 s on 16 vCPUs (AMD EPYC)."]}